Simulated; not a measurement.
{"formula": "Mg2(BO3)F", "space_group": "Pnma", "property": "Bader charges", "method": {"name": "r²SCAN, with Bader's analysis of the density", "program": "our DFT code", "known_error": "In our tests on over 100 crystals, our DFT code's and VASP's mean charges of an element differed by 0.01 e in the median, and by about 0.3 e at most, in perchlorates, where our DFT code's match a calculation with all the electrons."}, "notes": ["A Bader charge is not an oxidation state: in a salt it's usually smaller, and in an alloy it also counts how the atoms share the space.", "Our own script averages the atoms' charges, and gives any maximum of the density on a bond between two like atoms of a non-metal or metalloid to those atoms.", "The remaining notes are on the crystal's structure and ground state.", "The gap in r²SCAN is typically 20 to 30% too narrow, by our tests."], "values": {"mean_charges_e": {"Mg": 1.78, "B": 2.42, "O": -1.68, "F": -0.92}, "mean_basin_volumes_Å3": {"Mg": 4.6, "B": 1.5, "O": 14.7, "F": 12.9}}, "structure": {"cell": {"a": 9.328, "b": 3.091, "c": 9.41}, "sites": [["Mg", "4c", 0.1017, 0.25, 0.1813], ["Mg", "4c", 0.1345, 0.25, 0.57], ["B", "4c", 0.173, 0.25, 0.87], ["O", "4c", 0.0285, 0.25, 0.8571], ["O", "4c", 0.2387, 0.25, 0.0025], ["O", "4c", 0.2569, 0.25, 0.7483], ["F", "4c", 0.0081, 0.25, 0.39]], "relaxed_in": "r²SCAN", "starting_structure": "a measured one from the Crystallography Open Database"}, "ground_state": {"method": "r²SCAN", "program": "our DFT code", "energy_above_hull_meV_per_atom": 4, "magnetic_order": "none"}, "run_times": {"this_property": ["Our DFT code, r²SCAN single point with Bader charges (28 atoms, 144 k-points): 9 s on 16 vCPUs (AMD EPYC)."]}}